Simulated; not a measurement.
{"formula": "Ca2MgAsP", "space_group": "Cmc2_1", "property": "phonon spectrum", "method": {"name": "harmonic phonons by finite displacements in r²SCAN", "program": "The DFT code for the forces and phonopy 4.13 for the interpolation, with our own scripts for the force constants and sums", "known_error": "In our tests of r²SCAN on insulators without moments, the highest optical frequency at Γ, without any longitudinal shift, was typically 1.3% from the measured one (91 crystals) and the entropy at 298 K 1.2% (62), with nine in ten within about 6 and 4%, but one soft polar mode was 30% too low."}, "notes": ["The force constants are from frozen waves at 12 distinct wavevectors, on a superlattice that is at least 14 Å across.", "The LO–TO splitting is from Born charges and ε∞ found by perturbation theory with r²SCAN.", "The optical frequencies at Γ are without the shift of the longitudinal modes.", "The sums over the modes are given whether or not the crystal survives to each temperature, and leave out anharmonicity and thermal expansion.", "An instability between the calculated wavevectors could be missed, as could a weak one to a uniform strain.", "The Debye temperature is that of a Debye spectrum with the same mean frequency, and can lie far from the usual one, which rests on the sound waves.", "The dispersion's lines are in the reciprocal axes of the conventional cell, and run from Γ up to the wave that doubles the primitive cell. A point with * is interpolated, which is least sure for the lowest branches, and can make a real mode imaginary. At ζ = 0 the longitudinal modes have their shift for that direction.", "Wavevectors q are in the reciprocal axes of the conventional cell. After ≡ comes the shortest equivalent one.", "The remaining notes are on the crystal's structure and ground state.", "The gap in r²SCAN is typically 20 to 30% too narrow, by our tests."], "values": {"has_imaginary_modes": false, "highest_frequency_cm-1": 389, "optical_frequencies_at_gamma_cm-1": [100, 117, 125, 126, 131, 142, 147, 153, 159, 165, 170, 171, 176, 188, 188, 201, 208, 209, 229, 236, 240, 245, 285, 307, 332, 350, 351], "highest_longitudinal_frequency_at_gamma_cm-1": 389, "frequencies_at_zone_boundary_cm-1": {"q = (1, 0, 0) ≡ (0, 1, 0)": [55, 62, 90, 92, 93, 124, 129, 130, 132, 135, 143, 166, 171, 172, 176, 182, 188, 192, 195, 201, 222, 225, 230, 253, 271, 279, 329, 344, 350, 352], "q = (0, 0, 1/2)": [58, 58, 81, 81, 96, 96, 132, 132, 132, 132, 154, 154, 166, 166, 177, 177, 189, 189, 198, 198, 236, 236, 245, 245, 286, 286, 328, 328, 351, 351], "q = (1, 0, 1/2) ≡ (0, 1, 1/2)": [61, 61, 92, 92, 116, 116, 117, 117, 128, 128, 161, 161, 173, 173, 177, 177, 189, 189, 197, 197, 220, 220, 246, 246, 280, 280, 335, 335, 351, 351], "q = (1/2, 1/2, 1/2)": [80, 80, 110, 110, 126, 126, 133, 133, 150, 150, 157, 157, 169, 169, 178, 178, 188, 188, 218, 218, 234, 234, 247, 247, 264, 264, 337, 337, 342, 342], "q = (1/2, 1/2, 0)": [98, 110, 111, 117, 125, 126, 137, 143, 146, 148, 156, 159, 161, 165, 169, 176, 191, 198, 204, 224, 234, 238, 240, 246, 250, 258, 328, 336, 341, 356]}, "dispersion_cm-1": {"(ζ, 0, 0)": {"ζ = 0": [0, 0, 0, 100, 117, 126, 130, 131, 142, 147, 153, 159, 165, 170, 174, 176, 188, 188, 201, 208, 229, 236, 240, 243, 245, 285, 307, 332, 351, 389], "ζ = 1/2*": [98, 108, 115, 115, 124, 126, 138, 140, 147, 147, 154, 163, 163, 167, 167, 175, 186, 198, 210, 223, 233, 235, 242, 245, 251, 258, 329, 332, 347, 353], "ζ = 1": [55, 62, 90, 92, 93, 124, 129, 130, 132, 135, 143, 166, 171, 172, 176, 182, 188, 192, 195, 201, 222, 225, 230, 253, 271, 279, 329, 344, 350, 352]}, "(0, ζ, 0)": {"ζ = 0": [0, 0, 0, 100, 117, 125, 126, 131, 142, 147, 155, 165, 170, 171, 176, 181, 188, 188, 202, 208, 209, 229, 236, 241, 273, 286, 332, 338, 350, 351], "ζ = 1/2*": [34, 36, 57, 104, 110, 116, 123, 130, 138, 148, 156, 164, 166, 171, 180, 183, 186, 188, 194, 206, 217, 226, 234, 248, 272, 282, 330, 342, 350, 351], "ζ = 1": [55, 62, 90, 92, 93, 124, 129, 130, 132, 135, 143, 166, 171, 172, 176, 182, 188, 192, 195, 201, 222, 225, 230, 253, 271, 279, 329, 344, 350, 352]}, "(0, 0, ζ)": {"ζ = 0": [0, 0, 0, 102, 117, 125, 126, 133, 142, 148, 153, 159, 165, 170, 171, 176, 188, 191, 201, 209, 218, 230, 240, 245, 285, 293, 307, 336, 350, 351], "ζ = 1/4*": [35, 43, 52, 92, 108, 110, 126, 127, 138, 150, 151, 162, 163, 169, 171, 185, 186, 191, 191, 206, 227, 235, 238, 249, 284, 291, 316, 335, 350, 351], "ζ = 1/2": [58, 58, 81, 81, 96, 96, 132, 132, 132, 132, 154, 154, 166, 166, 177, 177, 189, 189, 198, 198, 236, 236, 245, 245, 286, 286, 328, 328, 351, 351]}}, "density_of_states": {"bin_width_cm-1": 20, "percent_of_modes": [0, 0, 1, 3, 4, 7, 11, 12, 12, 9, 5, 8, 9, 4, 1, 2, 5, 4, 2, 0]}, "mean_frequency_cm-1": 193, "mean_frequency_by_element_cm-1": {"Ca": 167, "Mg": 254, "As": 141, "P": 233}, "debye_temperature_of_the_mean_frequency_K": 370, "widest_gap_cm-1": 9, "branch_groups": [{"branches": 26, "range_cm-1": [0, 293], "kinetic_energy_percent": {"Ca": 45, "As": 23, "P": 17, "Mg": 14}}, {"branches": 4, "range_cm-1": [302, 389], "kinetic_energy_percent": {"Mg": 56, "P": 37}}], "zero_point_energy_meV_per_atom": 35.8, "vibrational_free_energy_meV_per_atom": {"50 K": 36, "100 K": 33, "200 K": 17, "298 K": -9, "600 K": -132, "1000 K": -354}, "vibrational_entropy_J_per_K_mol_atoms": {"50 K": 2.1, "100 K": 8.8, "200 K": 21.2, "298 K": 30.0, "600 K": 46.7, "1000 K": 59.3}, "isochoric_heat_capacity_J_per_K_mol_atoms": {"50 K": 5.3, "100 K": 14.1, "200 K": 21.0, "298 K": 23.0, "600 K": 24.4, "1000 K": 24.8}, "isochoric_specific_heat_at_298_K_J_per_g_K": 0.547, "mean_on_site_force_constant_N_per_m": {"Ca": 73, "Mg": 102, "As": 97, "P": 111}, "rms_displacement_along_one_axis_at_298_K_Å": {"Ca": 0.104, "Mg": 0.096, "As": 0.088, "P": 0.095}, "rms_displacement_along_one_axis_at_0_K_Å": {"Ca": 0.054, "Mg": 0.057, "As": 0.043, "P": 0.053}, "rms_displacement_by_axis_at_298_K_Å": {"Ca": {"a": 0.097, "b": 0.107, "c": 0.106}, "Mg": {"a": 0.088, "b": 0.096, "c": 0.104}, "As": {"a": 0.085, "b": 0.092, "c": 0.087}, "P": {"a": 0.079, "b": 0.093, "c": 0.11}}}, "structure": {"cell": {"a": 4.219, "b": 15.943, "c": 7.286}, "sites": [["Ca", "4a", 0, 0.0388, 0], ["Ca", "4a", 0, 0.2051, 0.35], ["Mg", "4a", 0, 0.4016, 0.1576], ["As", "4a", 0, 0.4375, 0.7951], ["P", "4a", 0, 0.1755, 0.7465]], "relaxed_in": "r²SCAN", "starting_structure": "a calculated one from the Open Quantum Materials Database"}, "ground_state": {"method": "r²SCAN", "program": "dft", "energy_above_hull_meV_per_atom": 0, "magnetic_order": "none"}, "notes_on_the_results": {"notes": ["The zone's boundary is listed only where a wave doubles the cell. The softest mode there has 50% of its kinetic energy on As, 31% on Ca and 12% on Mg, and moves the atoms mostly along c."]}, "run_times": {"this_property": ["r²SCAN single point (10 atoms, 192 k-points): 51 s on 4 vCPUs (Intel Xeon).", "r²SCAN single point, 150 runs: from 12 s (10 atoms, 192 k-points) to 2.6 min (60 atoms, 32 k-points) on 16 vCPUs, summing to 2.4 h.", "r²SCAN DFPT permittivity and Born charges with their ground state (10 atoms, 60 k-points, further k-points of its own for the field's response): 21 s on 16 vCPUs (AMD EPYC).", "phonopy, phonon spectrum and thermal properties from given force constants (10 atoms): 3 s on 4 vCPUs (Intel Xeon).", "phonopy, phonon density of states from given force constants (10 atoms): 2 s on 4 vCPUs (Intel Xeon).", "phonopy, phonon dispersion from given force constants (10 atoms): 2 s on 4 vCPUs (Intel Xeon).", "Together these used 39 vCPU-hours."]}}